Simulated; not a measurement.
{"formula": "Ba4PdP2", "space_group": "I-42d", "property": "Bader charges", "method": {"name": "r²SCAN+rVV10, with Bader's analysis of the density", "program": "our DFT code", "known_error": "In our tests on over 100 crystals, our DFT code's and VASP's mean charges of an element differed by 0.01 e in the median, and by about 0.3 e at most, in perchlorates, where our DFT code's match a calculation with all the electrons."}, "notes": ["A Bader charge is not an oxidation state: in a salt it's usually smaller, and in an alloy it also counts how the atoms share the space.", "Our own script averages the atoms' charges, and gives any maximum of the density on a bond between two like atoms of a non-metal or metalloid to those atoms."], "caution": "The crystal's structure or ground state is in some doubt; see the notes after the results.", "structure": {"cell": {"a": 9.713, "c": 9.706}, "sites": [["Ba", "16e", 0.0712, 0.1804, 0.3112], ["Pd", "4a", 0, 0, 0], ["P", "8d", 0.3744, 0.25, 0.125]], "relaxed_in": "r²SCAN+rVV10", "starting_structure": "a calculated one from the Alexandria database"}, "values": {"mean_charges_e": {"Ba": 1.25, "Pd": -1.31, "P": -1.84}, "mean_basin_volumes_Å3": {"Ba": 28.3, "Pd": 37.6, "P": 39.0}}, "ground_state": {"method": "r²SCAN+rVV10", "program": "our DFT code", "energy_above_hull_meV_per_atom": 0, "magnetic_order": "none"}, "notes_on_the_results": {"notes": ["The remaining notes are on the crystal's structure and ground state.", "At its size, the gap in r²SCAN+rVV10 is typically 20 to 40% too narrow, by our tests, and can be under half the real one."]}, "run_times": {"this_property": ["Our DFT code, r²SCAN+rVV10 single point with Bader charges (14 atoms, 5×5×5 k-mesh): 36 s on 4 vCPUs (AMD EPYC)."]}}